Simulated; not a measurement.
{"formula": "Y2SbSe", "space_group": "Pmmn", "property": "orbital make-up of the electronic states", "method": {"name": "r²SCAN+rVV10, with Löwdin's projections of the states", "program": "our DFT code", "known_error": "In our tests on 61 crystals, our DFT code and VASP agreed within 0.05 eV on a centre and 1 point on a share nine times in ten, but another choice of orbitals often changes a share by 10 to 60% of itself, and typically moves a centre by 0.1 eV, or by 0.3 for an early metal's d and 0.7 for a metal's p."}, "notes": ["Our DFT code projects the states on free atoms' orbitals, made orthogonal by Löwdin's method, and our own script averages over energy, so counts and shares are approximate.", "A shell's centre is the mean energy of the middle 80% of its filled states, over all its element's atoms, and its marks are the means around their 10% and 90% points. Its count includes its share of the bonds, so a formally empty shell has one too.", "Energies are from the Fermi level, and states are counted down to −17 eV. A shell may have gaps between its marks, so its centre is a mean and needn't be a level. Weight in a distant band can pull a mark far out, and the centre too.", "Densities of states are of both spins, and are converged to about 5%, except beside narrow peaks and in dips. Those at the Fermi level are averaged over about 0.1 eV, so beside a steep edge they take in its tail.", "The rest of the states lies in shells that aren't named, such as most elements' outer s, or in no orbital, as between the atoms. Most metals' empty p shells aren't projected on, so their neighbours' counts and shares take in part of that weight.", "The d shell of Y is wide enough to take in part of the neighbours' states, so its weight in the filled states and at the Fermi level can be too high.", "These states are calculated without spin–orbit coupling, which would split Sb 5p and Se 4p."], "structure": {"origin_choice": 2, "cell": {"a": 4.219, "b": 5.986, "c": 8.43}, "sites": [["Y", "2a", 0.25, 0.25, 0.1169], ["Y", "2a", 0.25, 0.25, 0.6333], ["Sb", "2b", 0.25, 0.75, 0.6274], ["Se", "2b", 0.25, 0.75, 0.1217]], "relaxed_in": "r²SCAN+rVV10", "starting_structure": "a calculated one from the Alexandria database"}, "values": {"filled_shells": {"Y 4d": {"electrons_per_atom": 2.1, "centre_eV": null, "lower_mark_eV": null, "upper_mark_eV": -0.5}, "Sb 5s": {"electrons_per_atom": 1.5, "centre_eV": -10.01, "lower_mark_eV": -10.5, "upper_mark_eV": -9.1}, "Sb 5p": {"electrons_per_atom": 3.9, "centre_eV": -3.06, "lower_mark_eV": -4.5, "upper_mark_eV": -2.1}, "Se 4p": {"electrons_per_atom": 4.6, "centre_eV": -5.08, "lower_mark_eV": -5.9, "upper_mark_eV": -3.9}}, "states_at_the_fermi_level_per_eV_per_atom": 0.33, "mean_states_per_eV_per_atom_in_ranges_from_the_fermi_level": {"−1.5 to 0 eV": 0.17, "−0.3 to 0 eV": 0.3, "0 to 0.3 eV": 0.43, "0 to 1.5 eV": 0.65}, "shares_at_the_fermi_level_percent": {"Y 4d": 82, "Sb 5p": 7, "Se 4p": 4, "the rest": 6}, "states_at_the_fermi_level_per_eV_per_atom_of_its_element": {"Y 4d": 0.54, "Sb 5s": 0.004, "Sb 5p": 0.095, "Se 4p": 0.054}}, "ground_state": {"method": "r²SCAN+rVV10", "program": "our DFT code", "energy_above_hull_meV_per_atom": 9, "magnetic_order": "none"}, "notes_on_the_results": {"notes": ["Part of Y 4d lies far down, among the s bands, which pull its lower mark down to −9.1 eV, and can pull its centre too, which comes out at −3.54 eV, so neither is given as a value.", "Within 1.5 eV of the Fermi level the density of states, per eV and atom and averaged over about 0.1 eV, is highest (1.02) at the upper end of that range. Within 1.5 eV of the Fermi level it is lowest (0.051) at −1.40 eV."]}, "run_times": {"this_property": ["Our DFT code, r²SCAN+rVV10 single point with density of states (8 atoms, 270 k-points, 1,408-point k-mesh for the density of states): 22 s on 16 vCPUs (AMD EPYC)."]}}